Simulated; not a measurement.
{"fragment": "Cl", "formula": "Cl", "covered_by": "Cl*, 10 in the cell, or 8.5 a nm²", "face": "CoSi(100)", "about": "Part of a network of reactions for the thermal atomic layer deposition of CoSi on itself. The slab was cut from the crystal at rev-vdW-DF2's lattice (a = 4.419 Å), and is 7.5 Å thick, with its lowest 50% of atoms held and Co and Si outermost. In rev-vdW-DF2 it had the lowest surface energy, by only 1 to 3%, of 29 endings of 6 low-index faces that aren't polar, each in its smallest cell, at chemical potentials midway between those of the film's equilibria with its two neighbouring solids. In rev-vdW-DF2's tests of this slab with Cl, CO and an adatom, a finer k-mesh than the energies' moved an energy of adsorption by up to 0.008 eV (0.5%), a wider cell (where the site was the same) by 0.005 eV (0.3%), and more held layers by 0.01 eV (0.7%), where the percentages are of those energies' mean size. The clean slab has no moment in rev-vdW-DF2, but r²SCAN+rVV10 has a magnetic state that is 20 meV an atom lower, which isn't used.", "method": "Plane-wave PAW DFT in our DFT code. rev-vdW-DF2 made the structures and vibrations, from starts that learned potentials proposed, and r²SCAN+rVV10, optB88-vdW and RPBE are single points on those structures. optB88-vdW is close kin to rev-vdW-DF2, so their agreement shows little. RPBE has no dispersion, so it binds large fragments too weakly, to the slab and to each other. A star marks what is adsorbed. Energies are electronic, with no zero-point energy unless they say so. PET-MAD ran with D3 dispersion. The slab is Co48Si48, with its lowest 48 atoms held, in a cell of 1.17 nm² by 22.5 Å, with a dipole correction. Its k-mesh is 2×2 shifted for structures and 3×3 for energies, which are extrapolated from a Gaussian smearing of 0.2 eV. Each energy had a search for lower electronic states. rev-vdW-DF2's also tested for a magnet, and the other methods have spin only where it found one. In a bond or a structure the slab's atoms are marked (s) and the layer's (l), and z is from the slab's highest atom under the layer alone. Atoms count as bonded within 1.22 times the sum of their covalent radii plus 0.1 Å, and hollows of different stacking aren't told apart. Wavenumbers are with the slab held still, so by the reduced mass the stretch of a bond to one of its atoms is too low, by up to about half where that atom is much the lighter. The layer is held still too, so the stretch of a heavy atom's bond to one of its light atoms can be several times too low. The layer's copies are spectators, and whatever the equation names is added to them. Every structure has that same count, which stay whole on the slab but are arranged anew, and its energy is taken against the layer alone, as its own search arranged it, which needn't be the lowest way. What is added can squeeze the spectators into the rest of a small cell, which can cost more than on a wide face at this coverage. Only a metal atom that is added, bare or in a complex, may bond to spectators, and not if one of its ligands is their like. Any other bond to one counts as another species, and so as another step. Whether such a layer would form, or last at a process's temperature, isn't tested here.", "the_layer_alone_in_rev-vdW-DF2": {"copies_by_their_bonds": {"Cl to 1 Co and 1 Si": 8, "Cl to 1 Si": 2}, "it_rebuilds_the_face": "It moves atoms of the slab by up to about 1.1 Å."}, "known_errors": ["Against 9 binding energies of H, O and small molecules on Ru, Rh and Ir, derived from measurements, the mean absolute error was 0.33 eV (29% of the mean size) in rev-vdW-DF2, 0.49 (43%) in r²SCAN+rVV10, 0.33 (29%) in optB88-vdW and 0.29 (25%) in RPBE. In rev-vdW-DF2, all of them were too strong. RPBE's error is mostly that of NH₃ and two alkanes, which it binds too weakly or not at all. In rev-vdW-DF2, 7 differences between them of over 0.2 eV (0.61 on average) were 25% off, and 100% had the right sign. So rev-vdW-DF2 missed our pass mark (0.2 eV and 25%, with differences under 50% off and 85% right in sign). Trends between faces are barely tested. No measured case had a halogen, a precursor or a large ligand, or was on Mo or a compound.", "That check is of clean faces. Among spectators only two values were checked, water's binding among O on Ru and CO's barrier to burning among O on Rh (with 0.44 of a layer, against the measured 0.5), and the mean absolute error was 0.18 eV (20% of the mean size) in rev-vdW-DF2, 0.33 (37%) in r²SCAN+rVV10, 0.18 (21%) in optB88-vdW and 0.27 (30%) in RPBE. These are too few for a pass.", "A lower arrangement may exist. A fragment that is no step's reactant has seldom had such a start.", "Of 161 random states and tops on covered faces, a search twice as long from another seed found one lower by over 0.1 eV for 29 (18%), by 1.12 eV at most, and only a higher one for 25. It found one for 1 of the 2 that had none.", "In 14 random cases with no spin in the narrower cells, VASP's r²SCAN+rVV10 gave the saddles' heights over their two ends within 0.008 eV of this program's on average (1.0% of their mean size), and 0.04 eV at worst."], "search": "The learned potential PET-MAD relaxed 124 starts, and then 64 changes to the lowest. Some were set aside, as one of the slab's atoms left its site (3 starts). Another learned potential relaxed the lowest again. DFT relaxed 6 of the proposed structures.", "reaction": "Cl(g) → Cl*", "its_energy_eV": {"covered": {"rev-vdW-DF2": -2.03, "r²SCAN+rVV10": -1.99, "optB88-vdW": -2.02, "RPBE": -1.2, "range": "0.83 eV, 46% of their mean size (0.04 eV without RPBE)", "signs": "agree"}, "clean": {"rev-vdW-DF2": -3.45, "r²SCAN+rVV10": -3.55, "optB88-vdW": -3.41, "RPBE": -3.01}}, "rise_from_the_clean_face_eV": {"rev-vdW-DF2": 1.42, "r²SCAN+rVV10": 1.56, "optB88-vdW": 1.39, "RPBE": 1.81, "range": "0.42 eV, 27% of their mean size (0.17 eV without RPBE)", "signs": "agree"}, "in_rev-vdW-DF2": {"bonded": "Cl to 1 Co and 1 Si", "bonded_on_the_clean_face": "Cl to 1 Co and 1 Si", "bonds_to_the_slab_Å": {"Cl1–Si(s)": [2.23], "Cl1–Co(s)": [2.3]}, "bader_charge_e": -0.6, "work_function_eV": {"the_layer_alone": 5.66, "with_it": 5.81}, "wavenumbers_cm-1": "152 219 262", "to_the_nearest_spectators_Å": ["Cl1–Cl(l) 3.10", "Cl1–Cl(l) 3.18", "Cl1–Cl(l) 3.40"], "structure_Å": "Cl1 0.00 0.00 0.54; Co(s) -0.62 -0.63 -1.58; Si(s) 1.51 1.55 -0.01; Cl(l) 2.93 0.57 1.37; Cl(l) 0.53 3.02 1.40; Cl(l) -3.23 0.66 1.38"}, "notes_on_the_results": {"doubts": ["Cl*, with the layer, moves an atom of the slab by about 1.21 Å, so it doesn't simply lie on the face as that was cut."]}, "run_times": ["a search for a fragment's layers with the learned potential PET-MAD (114 atoms): 3,923 s on 16 vCPUs (AMD EPYC).", "anneals by molecular dynamics, and relaxations with a learned potential, and not DFT (106 atoms): 85 s on one shared H100.", "relaxations with a learned potential, and not DFT, 2 runs (106 to 107 atoms): 1 s each on one shared H100.", "rev-vdW-DF2 relaxation of a slab in our DFT code, 11 runs (106 to 107 atoms): 92 to 312 s each on 16 vCPUs (AMD EPYC, Intel Xeon).", "rev-vdW-DF2 single point on a slab in our DFT code, with a search for lower electronic states, 4 runs (106 to 107 atoms): 41 to 1,123 s each on 16 vCPUs (AMD EPYC).", "a search for a fragment's poses with the learned potential PET-MAD (97 atoms): 96 s on 16 vCPUs (AMD EPYC).", "a search for a fragment's poses among spectators with the learned potential PET-MAD (107 atoms): 668 s on 16 vCPUs (AMD EPYC).", "r²SCAN+rVV10 single point on a slab in our DFT code, with a search for lower electronic states, 2 runs (106 to 107 atoms): 230 to 527 s each on 16 vCPUs (AMD EPYC, Intel Xeon).", "optB88-vdW single point on a slab in our DFT code, with a search for lower electronic states, 2 runs (106 to 107 atoms): 46 to 70 s each on 16 vCPUs (AMD EPYC).", "RPBE single point on a slab in our DFT code, with a search for lower electronic states, 2 runs (106 to 107 atoms): 55 to 231 s each on 16 vCPUs (AMD EPYC, Intel Xeon).", "rev-vdW-DF2 force constants of an adsorbate by finite differences in our DFT code (107 atoms): 82 s on 16 vCPUs (AMD EPYC)."]}